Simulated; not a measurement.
{"formula": "NaSn2SbCl8", "space_group": "P2/m", "property": "relaxed structure and formation energy", "method": {"name": "r²SCAN+rVV10", "program": "dft"}, "notes": ["A learned potential took the relaxation's first steps, and DFT finished it. No distortion of lower symmetry was looked for, except any that an order of spins or orbitals brings, so the crystal may be unstable against one.", "The values with spin–orbit coupling rest on a further run, with no atom moved. All the others leave it out.", "The hull is built from a list of measured and predicted phases of these elements, in the same method. Most of those were relaxed by a learned potential and then loosely by DFT, which in a few left the potential's cell as it was.", "A label such as Cl1 counts that element's sites, in the structure's order.", "Our list of phases has no other structure of this formula, so none was compared.", "The gap of a halide in r²SCAN+rVV10 is typically 25 to 35% too narrow, by our tests.", "With spin–orbit coupling a gap in r²SCAN+rVV10 is usually too narrow, so it needn't be nearer the real one than the gap without."], "structure": {"cell": {"a": 6.368, "b": 8.133, "c": 6.662, "beta": 91.33}, "sites": [["Na", "1a", 0, 0, 0], ["Sn", "2l", 0.5, 0.2466, 0.5], ["Sb", "1b", 0, 0.5, 0], ["Cl", "2m", 0.2659, 0, 0.6518], ["Cl", "2n", 0.2223, 0.5, 0.6713], ["Cl", "4o", 0.2415, 0.2577, 0.1468]], "relaxed_in": "r²SCAN+rVV10", "before_relaxation": {"source": "a calculated one from the Alexandria database", "space_group": "P2/m", "cell": {"a": 6.561, "b": 8.37, "c": 6.764, "beta": 91.38}, "sites": [["Na", "1a", 0, 0, 0], ["Sn", "2l", 0.5, 0.246, 0.5], ["Sb", "1b", 0, 0.5, 0], ["Cl", "2m", 0.2882, 0, 0.6656], ["Cl", "2n", 0.2482, 0.5, 0.6924], ["Cl", "4o", 0.2186, 0.2617, 0.1668]]}}, "values": {"formation_energy_eV_per_atom": -1.274, "energy_above_hull_meV_per_atom": 63, "cohesive_energy_eV_per_atom": 3.05, "band_gap_eV": 2.21, "gap_is_direct": false, "least_direct_gap_eV": 2.61, "density_g_per_cm3": 3.21, "volume_Å3_per_atom": 28.74, "magnetic_order": "none", "formation_energy_with_spin_orbit_eV_per_atom": -1.265, "band_gap_with_spin_orbit_eV": 2.03, "least_direct_gap_with_spin_orbit_eV": 2.48, "dimensions_of_bonding": 3, "is_polar": false, "nearest_neighbours_Å": {"Sb–Cl": 2.63, "Sn–Cl": 2.71, "Na–Cl": 2.77}, "neighbours": {"Na": "6 Cl (4 at 2.77 and 2 at 2.90 Å) [NaCl₆ octahedron, angles 81 to 99°]", "Sn": "6 Cl (2 at 2.71, 2 at 2.84 and 2 at 2.96 Å) [SnCl₆ octahedron, angles 84 to 92°]", "Sb": "6 Cl (2 at 2.63 and 4 at 2.67 Å) [SbCl₆ octahedron, angles 85 to 95°]", "Cl1": "2 Sn at 2.71 Å and 1 Na at 2.90 Å", "Cl2": "1 Sb at 2.63 Å and 2 Sn at 2.96 Å", "Cl3": "1 Sb at 2.67 Å, 1 Na at 2.77 Å and 1 Sn at 2.84 Å"}, "lowest_mixture_of_other_formulas": [{"formula": "NaSn2Cl5", "space_group": "Pnnm", "share_of_atoms": 0.667, "formation_energy_eV_per_atom": -1.456, "structure_is_from": "the Materials Project"}, {"formula": "SbCl3", "space_group": "Pnma", "share_of_atoms": 0.333, "formation_energy_eV_per_atom": -1.099, "structure_is_from": "the Materials Project"}], "energy_above_that_mixture_meV_per_atom": 63}, "notes_on_the_results": {"notes": ["Through its 6 Cl, Na shares edges with 2 Sb, and corners with 8 Sn. Through its 6 Cl, Sn shares edges with 2 Sn, and corners with 4 Na and 4 Sb. Through its 6 Cl, Sb shares edges with 2 Na, and corners with 8 Sn.", "The formation energy is relative to bcc Na, grey Sn, rhombohedral Sb and Cl₂ molecules.", "No moments survive from a start with parallel spins.", "The band gap is indirect, from the zone-boundary point k = (0, 0.5, 0) to the zone-boundary point k = (0.5, 0.5, 0). The least direct gap lies at a point near k = (0.17, 0.49, 0.17). Here k is in the reciprocal axes of the conventional cell."], "on_the_method": {"known_error": "On compounds with a large volume per atom in our tests, it missed measured formation enthalpies by 0.06 eV per atom and volumes by 1.7% on average. Its competing phases and elements may have used any of our builds. Put on one zero, their energies agreed within 0.13 meV per atom in nine of ten, but about one magnetic run in fifty ended in another state."}}, "run_times": {"relaxation_and_ground_state": ["The learned potential PET-MAD, first guess at the structure, which DFT may not use (12 atoms): 18 s on 4 vCPUs (AMD EPYC).", "r²SCAN+rVV10 single point, 2 runs (12 atoms): 13 s (3×3×3 k-mesh) and 51 s (36 k-points, spin-polarised) on 4 vCPUs (Intel Xeon).", "r²SCAN+rVV10 single point (12 atoms, 108 k-points): 23 s on 16 vCPUs (Intel Xeon).", "r²SCAN+rVV10 relaxation (12 atoms, 36 k-points, 7 steps): 12 s on 16 vCPUs (Intel Xeon).", "r²SCAN+rVV10 single point with band energies, 2 runs (12 atoms, 36 k-points): 9 s (bands at 89 k-points) and 13 s (bands at 40 k-points) on 16 vCPUs.", "r²SCAN+rVV10 single point with band energies (12 atoms, 36 k-points, bands at 15 k-points): 25 s on 4 vCPUs (Intel Xeon).", "r²SCAN+rVV10+SOC single point with band energies, 2 runs (12 atoms, 3×3×3 k-mesh): 11 s (bands at 13 k-points) and 11 s (with a search for the band edges over many further k-points) on 16 vCPUs (Intel Xeon).", "Together these used 28 vCPU-minutes."]}}